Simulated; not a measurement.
{"material": "amorphous Si₇₉Ca₂₁ oxide", "family": "silicate glasses and oxynitrides", "design": {"base": "Si", "second": "Ca", "second_percent": 21, "third": null, "third_percent": 0, "fourth": null, "fourth_percent": 0, "nitrogen": 0}, "nominal_atomic_percent": {"Ca": 7.53, "O": 64.16, "Si": 28.32}, "method": "One cell of this glass, which learned potentials quenched from the melt and DFT then relaxed. One cell's values scatter about the glass's. Springs kept the hot anions from pairing. So fast a quench leaves more disorder than a real glass has, and the composition may really crystallise or unmix. VASP then calculated the cells in r²SCAN+rVV10 at one k-point, without spin. A cell counts as relaxed if no force is over 0.15 eV/Å. A learned potential proposes how the ions follow a strain or a field, and directions in which it slides are pinned. That can leave one cell's modulus a fifth too high. The moduli are Voigt's averages, an upper bound. Neighbours are counted within 1.32 times the cation's usual distance to its three nearest anions, and their means are over the cations. The mean bond length averages each kind of bond's median. The formation energy is from the elements' crystals and molecules, whose runs had their own cutoff and k-meshes, with no correction. The electrons' responses are plain r²SCAN's. The spectrum is of independent electrons on a finer mesh, with the empty bands raised by HSE06's shift. Tauc's line is fitted where α is 30,000 to 200,000 per cm, and no gap is given where it ends well below the cells' lowest transitions. The index is at 633 nm, from ε∞ in a finite field, with that spectrum's dispersion.", "check_against_measurements": {"summary": "Against measurements on dense films and bulk glasses of oxides and oxynitrides, this method's mean error, and its root-mean-square error in a change, were: density 1% low and 5% (45 cases); Young's modulus 18% low and 21% (29 cases); index 1% high and 3% (34 cases); dielectric constant κ 3% low and 37% (76 cases); Tauc gap 13% low and 23% (31 cases, and 1 with no value). Over amorphous materials of all sorts, they were 1% high and 2% for 50 bond lengths, and 1% high and 13% for 53 coordination numbers. No formation energy or thermal conductivity was compared.", "properties": {"density": {"bar": "met", "least_change_taken_as_resolved": "12%"}, "Young's modulus": {"bar": "missed, with an error in a change of 21% (23% among films), against a bar of 11% and 64% for predicting no change", "least_change_taken_as_resolved": "26%"}, "refractive index": {"bar": "missed, with an error in a change of 4.1% among films, against a bar of 3.5% and 19% for predicting no change", "least_change_taken_as_resolved": "7%"}, "dielectric constant κ": {"bar": "missed, with an error in a change of 37% (45% among films), against a bar of 15% and 90% for predicting no change", "least_change_taken_as_resolved": "57%"}, "Tauc gap": {"bar": "missed, with an error in a change of 23%, against a bar of 9% and 39% for predicting no change", "least_change_taken_as_resolved": "26%"}, "mean bond length": {"bar": "missed, with an error in a change of 2.7% among films, against a bar of 2% and 22% for predicting no change", "least_change_taken_as_resolved": "4%"}, "mean coordination number": {"bar": "missed, with an error in a change of 13% (15% among films), against a bar of 10% and 69% for predicting no change", "least_change_taken_as_resolved": "17%"}}}, "atoms_in_the_cell": {"Ca": 7, "O": 63, "Si": 28}, "density_g_per_cm3": 2.49, "mean_coordination": 4.371, "mean_bond_length_angstrom": 1.827, "formation_energy_ev_per_atom": -3.039, "static_dielectric_constant": 6.382, "refractive_index": 1.534, "tauc_gap_ev": 7.186, "electronic_dielectric_constant": 2.325, "hse06_gap_between_levels_at_gamma_ev": 5.863, "failures": ["It gave no elastic constants. They came out unstable, which this method's noise can cause."], "structure_from_the_learned_potential": {"cubic_cell_side_angstrom": 11.201, "positions_angstrom": {"Ca": [[7.574, 1.865, 10.023], [7.657, 5.271, 10.527], [8.883, 7.819, 2.344], [10.587, 11.18, 0.402], [9.576, 11.052, 4.017], [2.353, 8.274, 8.962], [0.187, 5.976, 10.178]], "O": [[5.158, 5.355, 9.396], [7.358, 8.755, 0.79], [6.964, 6.961, 8.822], [9.319, 2.881, 7.695], [4.11, 5.211, 0.631], [5.355, 7.839, 2.272], [1.576, 6.667, 5.696], [3.542, 3.412, 10.054], [2.382, 6.535, 10.271], [3.127, 8.05, 3.901], [0.825, 6.871, 8.176], [2.471, 4.791, 7.337], [7.059, 7.088, 4.446], [8.81, 5.402, 7.996], [5.231, 1.155, 9.168], [1.459, 5.499, 1.173], [2.565, 5.474, 3.573], [8.852, 8.97, 4.395], [3.297, 10.519, 8.881], [0.836, 3.581, 10.281], [10.713, 2.755, 1.207], [10.158, 1.05, 6.359], [1.026, 0.45, 5.097], [9.963, 1.733, 10.223], [3.143, 3.484, 5.163], [3.905, 9.977, 2.162], [6.631, 5.618, 6.507], [8.016, 0.095, 7.261], [4.924, 10.44, 10.953], [5.97, 10.001, 8.483], [6.42, 10.88, 1.896], [4.135, 3.447, 2.821], [8.373, 7.614, 6.657], [4.362, 7.733, 8.318], [8.024, 2.001, 5.346], [1.487, 2.366, 6.861], [9.644, 4.405, 10.563], [6.166, 3.569, 10.888], [4.485, 1.268, 1.363], [9.197, 4.361, 5.528], [9.124, 2.892, 3.248], [7.274, 6.318, 1.218], [2.318, 2.638, 1.032], [0.506, 2.645, 3.662], [0.182, 0.241, 2.644], [10.493, 6.954, 1.017], [7.092, 4.343, 4.163], [2.676, 1.252, 3.223], [5.482, 0.512, 6.613], [1.993, 1.315, 9.961], [0.694, 7.17, 3.241], [6.675, 9.417, 5.91], [9.047, 10.231, 1.958], [5.402, 7.509, 10.805], [10.664, 4.938, 2.767], [1.025, 0.03, 7.76], [6.965, 2.359, 7.714], [0.987, 10.07, 10.124], [8.047, 11.157, 10.948], [4.176, 2.727, 7.353], [11.182, 4.766, 7.005], [4.878, 5.451, 4.53], [2.967, 7.603, 1.361]], "Si": [[3.408, 2.179, 2.134], [2.204, 2.755, 10.625], [6.424, 5.639, 4.89], [8.33, 3.396, 4.562], [1.755, 11.114, 9.215], [4.777, 4.322, 10.596], [6.555, 10.552, 7.052], [3.718, 4.445, 4.02], [9.658, 4.333, 7.079], [7.755, 8.327, 5.329], [3.839, 8.382, 2.466], [4.914, 10.924, 1.311], [0.244, 6.167, 2.026], [7.662, 6.427, 7.468], [5.332, 6.973, 9.253], [2.007, 6.879, 4.163], [7.717, 10.334, 1.05], [1.223, 5.827, 7.061], [2.817, 6.209, 0.545], [4.839, 10.776, 9.377], [8.559, 1.629, 6.882], [6.281, 7.531, 0.964], [1.116, 1.106, 3.596], [10.519, 3.093, 10.805], [10.604, 3.33, 2.7], [0.589, 1.027, 6.561], [5.446, 1.792, 7.641], [2.798, 3.326, 6.724]]}}, "structure_relaxed_by_dft": {"cubic_cell_side_angstrom": 11.143, "positions_angstrom": {"Ca": [[7.623, 2.055, 9.933], [7.753, 5.363, 10.875], [8.938, 7.932, 2.337], [10.767, 11.061, 0.52], [9.452, 11.064, 4.029], [2.375, 8.221, 8.817], [0.152, 5.818, 9.95]], "O": [[4.919, 5.351, 9.214], [7.316, 8.796, 0.818], [7.017, 6.771, 8.883], [9.321, 2.854, 7.62], [4.015, 5.17, 0.57], [5.225, 7.93, 2.309], [1.49, 6.632, 5.542], [3.531, 3.314, 9.972], [2.308, 6.481, 10.109], [2.902, 8.116, 3.777], [0.771, 6.858, 8.029], [2.509, 4.862, 7.294], [6.986, 7.023, 4.484], [8.951, 5.397, 7.905], [5.196, 1.214, 9.092], [1.385, 5.463, 1.048], [2.565, 5.517, 3.424], [8.757, 8.959, 4.384], [3.321, 10.501, 8.831], [0.817, 3.482, 10.199], [10.688, 2.498, 1.171], [10.186, 1.039, 6.312], [1.243, 0.471, 5.215], [10.042, 1.474, 10.093], [2.944, 3.544, 5.107], [3.72, 10.021, 2.068], [6.673, 5.508, 6.538], [8.024, 0.041, 7.117], [4.899, 10.395, 10.908], [6.017, 10.012, 8.46], [6.297, 10.804, 2.011], [4.178, 3.477, 2.865], [8.297, 7.605, 6.676], [4.482, 7.852, 8.412], [8.036, 1.926, 5.265], [1.554, 2.369, 6.997], [9.471, 4.086, 10.494], [6.169, 3.722, 10.781], [4.459, 1.344, 1.308], [9.168, 4.296, 5.412], [8.991, 2.819, 3.125], [7.292, 6.426, 1.583], [2.31, 2.767, 1.098], [0.408, 2.495, 3.691], [0.277, 0.055, 2.788], [10.245, 6.728, 0.853], [6.977, 4.267, 4.168], [2.703, 1.29, 3.225], [5.454, 0.519, 6.548], [1.978, 1.191, 10.173], [0.525, 7.073, 3.079], [6.558, 9.343, 5.867], [8.988, 10.337, 1.896], [5.529, 7.267, 10.863], [10.596, 4.757, 2.637], [1.005, 0.042, 7.857], [6.996, 2.315, 7.619], [1.084, 9.881, 10.141], [7.68, 0.161, 10.922], [4.252, 2.82, 7.211], [0.064, 4.669, 6.835], [4.793, 5.441, 4.654], [2.903, 7.592, 1.244]], "Si": [[3.422, 2.241, 2.149], [2.207, 2.715, 10.627], [6.366, 5.579, 4.933], [8.252, 3.337, 4.477], [1.789, 11.006, 9.271], [4.719, 4.337, 10.458], [6.528, 10.499, 6.989], [3.656, 4.483, 4.015], [9.675, 4.277, 6.953], [7.672, 8.278, 5.324], [3.685, 8.43, 2.378], [4.841, 10.925, 1.306], [0.118, 6.023, 1.874], [7.701, 6.345, 7.482], [5.375, 6.907, 9.263], [1.873, 6.868, 4.004], [7.593, 10.41, 1.062], [1.218, 5.814, 6.93], [2.746, 6.185, 0.452], [4.865, 10.762, 9.338], [8.56, 1.587, 6.819], [6.272, 7.564, 1.124], [1.183, 1.019, 3.682], [10.481, 2.864, 10.7], [10.52, 3.154, 2.638], [0.661, 1.034, 6.627], [5.448, 1.808, 7.561], [2.805, 3.374, 6.706]]}}, "run_times": ["melt and quench on the learned potential PET-MAD-S 1.6 (with VASP's single points, to correct its pressure), 6 runs (98 to 100 atoms): 5,579 to 7,025 s each on 4 vCPUs (AMD EPYC).", "r²SCAN+rVV10 relaxation in VASP, 6 runs (98 to 100 atoms): 302 to 775 s each on 16 vCPUs (AMD EPYC, Intel Xeon).", "r²SCAN response to a field in VASP, 4 runs (98 to 100 atoms): 1,604 to 2,523 s each on 16 vCPUs (AMD EPYC, Intel Xeon).", "r²SCAN+rVV10 force constants in VASP, 4 runs (98 to 100 atoms): 427 to 807 s each on 16 vCPUs (AMD EPYC, Intel Xeon).", "r²SCAN+rVV10 elastic constants in VASP, with no result: 1,129 s on 16 vCPUs (AMD EPYC).", "HSE06 levels in VASP, 4 runs (98 to 100 atoms): 135 to 152 s each on 16 vCPUs (AMD EPYC, Intel Xeon).", "r²SCAN optical spectrum in VASP, 4 runs (98 to 100 atoms): 408 to 757 s each on 16 vCPUs (AMD EPYC).", "r²SCAN response to a field in VASP (again, by damped steps, as the Born charges had missed their sum rule) (100 atoms): 3,127 s on 16 vCPUs (AMD EPYC).", "r²SCAN+rVV10 elastic constants in VASP, 5 runs (98 to 100 atoms): 879 to 1,161 s each on 16 vCPUs (AMD EPYC, Intel Xeon)."]}